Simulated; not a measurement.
{"formula": "Li4Ba3Sn8", "space_group": "C2/m", "property": "Bader charges", "method": {"name": "r²SCAN, with Bader's analysis of the density", "program": "our DFT code", "known_error": "In our tests on over 100 crystals, our DFT code's and VASP's mean charges of an element differed by 0.01 e in the median, and by about 0.3 e at most, in perchlorates, where our DFT code's match a calculation with all the electrons."}, "notes": ["Sites are numbered by element in the order of the structure's list, and are given only where an element's atoms differ by 0.05 e or more.", "A Bader charge is not an oxidation state: in a salt it's usually smaller, and in an alloy it also counts how the atoms share the space.", "Our own script averages the atoms' charges, and gives any maximum of the density on a bond between two like atoms of a non-metal or metalloid to those atoms.", "Electrons between the atoms, as in an electride, count as an atom's unless the density has a maximum there.", "The values leave out spin–orbit coupling."], "structure": {"cell": {"a": 18.7, "b": 6.743, "c": 6.863, "beta": 98.29}, "sites": [["Li", "4g", 0, 0.2178, 0], ["Li", "4i", 0.2123, 0, 0.6266], ["Ba", "2c", 0, 0, 0.5], ["Ba", "4i", 0.3227, 0, 0.1906], ["Sn", "4i", 0.1288, 0, 0.9561], ["Sn", "4i", 0.4842, 0, 0.701], ["Sn", "8j", 0.1495, 0.2687, 0.3017]], "relaxed_in": "r²SCAN", "starting_structure": "a calculated one from the Materials Project"}, "values": {"mean_charges_e": {"Li": 0.85, "Ba": 1.26, "Sn": -0.9}, "charges_of_unlike_sites_e": {"Sn1": -1.25, "Sn2": -0.78, "Sn3": -0.79}, "mean_basin_volumes_Å3": {"Li": 4.0, "Ba": 29.9, "Sn": 40.3}}, "ground_state": {"method": "r²SCAN", "program": "our DFT code", "energy_above_hull_meV_per_atom": 0, "magnetic_order": "none"}, "run_times": {"this_property": ["Our DFT code, r²SCAN single point with Bader charges (15 atoms, 240 k-points): 21 s on 16 vCPUs (AMD EPYC)."]}}